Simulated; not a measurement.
{"formula": "La6Ru2Ga", "space_group": "C2/m", "property": "optical response and colour of a metal", "method": {"name": "r²SCAN", "program": "our DFT code", "known_error": "In our tests on 21 metals, its reflectance near 633 nm missed the measured one by 4 percentage points in the median, but by 19 to 28 in copper, TiN and AuAl₂, and in an earlier test by 38 in VN."}, "notes": ["The spectrum is that of independent particles, without local fields or spin–orbit coupling. The free electrons' damping isn't calculated, but taken as 0.1 eV. The transitions between bands are smeared by 0.1 eV, and their lifetimes, which would smooth peaks and dips, are left out.", "A reflectance is a flat surface's at normal incidence, and the colour is that of its mirror reflection in daylight. They and ε are means over polarisations. The film is free-standing and has that mean ε, and the sunlight is AM1.5G. The sphere is far smaller than the wavelength, and a value for a range is a mean over photon energy.", "r²SCAN misplaces the f levels of La, so the transitions from or to them are unreliable.", "The lowest plasmon is taken as the first energy at which ε₁ rises through zero with an ε₂ under 2, or under 5 if that zero is sharp. The strongest peak of energy loss can lie far higher. Over 8 eV ε₁ often grazes zero, so the plasmon can be many eV wide, and another zero could have counted. Its energy hasn't been tested against measurement."], "values": {"unscreened_plasma_energy_of_free_electrons_eV": 3.11, "least_unscreened_plasma_energy_over_polarisations_eV": 2.91, "polarisation_of_plasmon_and_onset": "in the direction in which the crystal conducts best", "lowest_plasmon_eV": 11.4, "interband_onset_eV": null, "reflectance_percent": {"450 nm": 58, "550 nm": 59, "633 nm": 57, "650 nm": 56}, "permittivity_at_633_nm": {"ε1": 0.7, "ε2": 25}, "interband_ε2": {"0.5 eV": 93, "0.75 eV": 49, "1 eV": 35, "1.25 eV": 27, "1.5 eV": 26, "2 eV": 25, "3 eV": 14, "5 eV": 6.9}, "colour_CIELAB": {"L*": 81, "a*": -2, "b*": 1, "C*": 2}, "sunlight_absorbed_by_an_opaque_piece_percent": 39, "daylight_through_a_10_nm_film_percent": 18, "width_of_hyperbolic_range_eV": 0.0, "absorption_of_a_small_sphere_in_water_um2_per_um3": {"400 to 700 nm": 14, "700 to 1350 nm": 4.9}, "mean_interband_ε2_from_800_to_2500_nm": 41}, "structure": {"cell": {"a": 10.462, "b": 5.287, "c": 9.271, "beta": 98.23}, "sites": [["La", "4i", 0.0633, 0, 0.3428], ["La", "4i", 0.3104, 0, 0.887], ["La", "4i", 0.3785, 0, 0.3376], ["Ru", "4i", 0.2772, 0, 0.6204], ["Ga", "2a", 0, 0, 0]], "relaxed_in": "r²SCAN", "starting_structure": "a calculated one from the Alexandria database"}, "ground_state": {"method": "r²SCAN", "program": "our DFT code", "energy_above_hull_meV_per_atom": 70, "magnetic_order": "none"}, "repeats": [{"of": "a metal's optical spectrum", "report": ["Where the record gives no value, any figure that this repeat has for it isn't a value either.", "Optical spectrum by independent particles, in VASP with r²SCAN, on the structure that r²SCAN relaxed in our DFT code, without local fields or spin–orbit coupling. It takes from our DFT code what the highest bands add to ε₁. The free electrons' damping isn't calculated, but taken as 0.1 eV. VASP smears the transitions by 0.25 eV, against 0.1 in our DFT code, so more of the lowest ones' absorption can show at 0.5 eV.", "The free electrons' plasma energy is 2.99 eV (3.2 at 40° from a, 2.9 along b and 2.8 at 48° from c). The plasmon is given for light polarised in the direction in which the crystal conducts best. That polarisation's ε₁ first rises through zero at 1.33 eV, but with an ε₂ of 26 that is too damped to count as a plasmon. The lowest zero that is sharp, or has little loss, is the plasmon at 11.26 eV.", "The transitions between bands give a mean ε₂ of 96 at 0.5 eV, 38 at 1 eV, 24 at 2 eV, 15 at 3 eV and 6.8 at 5 eV. For light polarised in the direction in which the crystal conducts best, their ε₂ is already over 1 at 0.3 eV, the lowest energy that is looked at, so no onset is given. A clear window, in which it stays under 1 just above the plasmon, is looked for only where the plasmon lies under 5 eV.", "At 633 nm (1.96 eV) the mean ε is −0.62 + 25i, so that −ε₁/ε₂ is 0.03, and a flat surface reflects 58%, as a mean over polarisations. By axis, ε is −7.1 + 26i at 21° from c, 2.1 + 22i along b and 3.2 + 25i at 13° from a. With the polarisation, the reflectance runs from 54 to 63%, a contrast of 9 points.", "It reflects 58% at 450 nm, 59% at 550 nm and 58% at 650 nm. In daylight that is a lightness L* of 81, with a* = −1 (red is positive and green negative) and b* = 0 (yellow is positive and blue negative), for a chroma of 1.", "An opaque piece absorbs 39% of sunlight (AM1.5G), and a free film 10 nm thick, with its ε averaged over directions, would pass 19% of daylight.", "A sphere of it in water, far smaller than the wavelength, has a cross-section for absorption, in μm² for each μm³, of 14 from 400 to 700 nm and 4.8 from 700 to 1350 nm, as means over photon energy. It has no strong, clear peak between 0.5 and 5 eV, but rises to 78 by 5 eV. The sphere's plasmon needs ε₁ near −3.5 and a small ε₂.", "From 800 to 2500 nm the transitions between bands give a mean ε₂ of 44. Within that range their ε₂ is 96 at 0.5 eV, 56 at 0.75 eV, 38 at 1 eV, 29 at 1.25 eV and 26 at 1.5 eV.", "From 1.04 eV to 2.36 eV, ε₁ is negative for one polarisation and positive for another, and that is the widest of several such stretches. But to count as hyperbolic it has to be larger in size than ε₂ in both, and no such range is 0.05 eV wide. Within that stretch it comes nearest at 1.44 eV, where ε is −12 + 32i nearly perpendicular to the ab plane and 7.5 + 24i at 7° from a.", "These values are from the mean of the spectra on several k-meshes, whose plasma energies are 3.0, 3.0 and 3.0 eV."]}], "notes_on_the_results": {"notes": ["The free electrons' plasma energy is 3.11 eV (3.3 at 35° from c, 3.1 along b and 2.9 at 43° from a). The plasmon is given for light polarised in the direction in which the crystal conducts best. That polarisation's ε₁ first rises through zero at 1.41 eV, but with an ε₂ of 24 that is too damped to count as a plasmon. The lowest zero that is sharp, or has little loss, is the plasmon at 11.40 eV.", "For light polarised in the direction in which the crystal conducts best, the ε₂ of the transitions between bands is already over 1 at 0.3 eV, the lowest energy that is looked at, so no onset is given. A clear window, in which it stays under 1 just above the plasmon, is looked for only where the plasmon lies under 5 eV.", "At 633 nm, by axis, ε is −5.6 + 27i at 23° from c, 3.4 + 22i along b and 4.3 + 25i at 15° from a. Depending on the polarisation, the reflectance runs from 53 to 62%, a contrast of 9 points.", "The absorption of a small sphere of it in water has no strong, clear peak between 0.5 and 5 eV, but rises to 77 μm² per μm³ by 5 eV. The sphere's plasmon needs ε₁ near −3.5 and a small ε₂.", "From 1.07 eV to 2.34 eV, ε₁ is negative for one polarisation and positive for another. But to count as hyperbolic it has to be larger in size than ε₂ in both, and no such range is 0.05 eV wide. Within that stretch it comes nearest at 1.40 eV, where ε is −12 + 30i nearly perpendicular to the ab plane and 8.4 + 23i at 6° from a."]}, "run_times": {"this_property": ["Our DFT code, r²SCAN single point with independent-particle optics (9 atoms, 256 k-points, 210 bands, k·p interpolation between the k-points): 3.9 min on 4 vCPUs (AMD EPYC)."]}}